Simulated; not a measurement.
{"formula": "Y6Zn2Sb", "space_group": "Immm", "property": "optical response and colour of a metal", "method": {"name": "r²SCAN", "program": "dft", "known_error": "In our tests on 21 metals, its reflectance near 633 nm missed the measured one by 4 percentage points in the median, but by 19 to 28 in copper, TiN and AuAl₂, and in an earlier test by 38 in VN."}, "notes": ["The spectrum is that of independent particles, without local fields or spin–orbit coupling. The free electrons' damping isn't calculated, but taken as 0.1 eV. The transitions between bands are smeared by 0.1 eV, and their lifetimes, which would smooth peaks and dips, are left out.", "A reflectance is a flat surface's at normal incidence, and the colour is that of its mirror reflection in daylight. They and ε are means over polarisations. The film is free-standing and has that mean ε, and the sunlight is AM1.5G. The sphere is far smaller than the wavelength, and a value for a range is a mean over photon energy.", "The lowest plasmon is taken as the first energy at which ε₁ rises through zero with an ε₂ under 2, or under 5 if that zero is sharp. The strongest peak of energy loss can lie far higher. Over 8 eV ε₁ often grazes zero, so the plasmon can be many eV wide, and another zero could have counted. Its energy hasn't been tested against measurement."], "structure": {"cell": {"a": 9.663, "b": 9.361, "c": 10.966}, "sites": [["Y", "8l", 0, 0.1953, 0.18], ["Y", "8m", 0.2999, 0, 0.2234], ["Y", "8n", 0.3123, 0.2917, 0], ["Zn", "4e", 0.141, 0, 0], ["Zn", "4i", 0, 0, 0.383], ["Sb", "2b", 0, 0.5, 0.5], ["Sb", "2d", 0.5, 0, 0.5]], "relaxed_in": "r²SCAN", "starting_structure": "a calculated one from the Alexandria database"}, "values": {"unscreened_plasma_energy_of_free_electrons_eV": 1.49, "least_unscreened_plasma_energy_over_polarisations_eV": 1.25, "polarisation_of_plasmon_and_onset": "along a", "lowest_plasmon_eV": 13.06, "interband_onset_eV": null, "reflectance_percent": {"450 nm": 44, "550 nm": 50, "633 nm": 53, "650 nm": 53}, "permittivity_at_633_nm": {"ε1": -2.0, "ε2": 15}, "interband_ε2": {"0.5 eV": 59, "0.75 eV": 51, "1 eV": 36, "1.25 eV": 27, "1.5 eV": 20, "2 eV": 15, "3 eV": 9.5, "5 eV": 6.2}, "plasmonic_quality_−ε1/ε2_at_633_nm": 0.13, "colour_CIELAB": {"L*": 76, "a*": 2, "b*": 6, "C*": 6}, "sunlight_absorbed_by_an_opaque_piece_percent": 45, "daylight_through_a_10_nm_film_percent": 34, "width_of_hyperbolic_range_eV": 0.0, "absorption_of_a_small_sphere_in_water_um2_per_um3": {"400 to 700 nm": 23, "700 to 1350 nm": 6.2}, "mean_interband_ε2_from_800_to_2500_nm": 37}, "ground_state": {"method": "r²SCAN", "program": "dft", "energy_above_hull_meV_per_atom": 88, "magnetic_order": "none"}, "notes_on_the_results": {"notes": ["The free electrons' plasma energy is 1.49 eV (1.7 along a, 1.5 along b and 1.3 along c). The plasmon is given for light polarised along a, where the crystal conducts best. That polarisation's ε₁ first rises through zero at 0.17 eV, but with an ε₂ of 124 that is too damped to count as a plasmon. The lowest zero that is sharp, or has little loss, is the plasmon at 13.06 eV.", "For light polarised along a, the ε₂ of the transitions between bands is already over 1 at 0.3 eV, the lowest energy that is looked at, so no onset is given. A clear window, in which it stays under 1 just above the plasmon, is looked for only where the plasmon lies under 5 eV.", "At 633 nm, depending on the polarisation, it reflects 52% along a, 51% along b and 56% along c, a contrast of 5 points.", "The absorption of a small sphere of it in water has no strong, clear peak between 0.5 and 5 eV, but rises to 72 μm² per μm³ by 5 eV. The sphere's plasmon needs ε₁ near −3.5 and a small ε₂.", "From 3.34 eV to 4.97 eV, ε₁ is negative for one polarisation and positive for another, and that is the widest of several such stretches. But to count as hyperbolic it has to be larger in size than ε₂ in both, and no such range is 0.05 eV wide. Within that stretch it comes nearest at 3.56 eV, where ε is −2.6 + 8.2i along a, 0.41 + 9.3i along b and 1.5 + 6.0i along c."]}, "run_times": {"this_property": ["r²SCAN single point with independent-particle optics (18 atoms, 5×5×5 k-mesh, 301 bands, k·p interpolation between the k-points): 2.2 min on 16 vCPUs (Intel Xeon)."]}}